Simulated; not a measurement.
{"formula": "Cu(NH3)2Br", "space_group": "C2/c", "property": "lattice thermal conductivity", "of": {"temperature_K": 600}, "method": {"name": "the phonons' Boltzmann equation with three-phonon, four-phonon and isotope scattering, and wave-like tunnelling between branches, on forces from r²SCAN+rVV10", "program": "The DFT code, phono3py 4.13 and FourPhonon 1.3, with our own scripts for the force constants", "known_error": "In our tests near 300 K, some in PBEsol, crystals that were too anharmonic for this method or had imaginary modes came out at 0.3 to 4 times the measured value."}, "notes": ["Wavevectors q are in the reciprocal axes of the conventional cell. After ≡ comes the shortest equivalent one.", "The remaining notes are on the crystal's structure and ground state.", "r²SCAN+rVV10 puts Cu's and Ag's filled d levels too high, so such a compound's gap is typically 0.6 to 1.1 eV too narrow, and can close."], "caution": "Some of these results are doubtful; see the notes after them.", "values": {"conductivity_W_per_m_K": null}, "structure": {"cell": {"a": 6.652, "b": 12.671, "c": 5.655, "beta": 114.31}, "sites": [["Cu", "4a", 0, 0, 0], ["N", "8f", 0.1731, 0.1236, 0.0924], ["H", "8f", 0.0856, 0.1915, 0.0773], ["H", "8f", 0.216, 0.3806, 0.7172], ["H", "8f", 0.2383, 0.3689, 1.0181], ["Br", "4e", 0, 0.3701, 0.25]], "relaxed_in": "r²SCAN+rVV10", "starting_structure": "a measured one from the Crystallography Open Database"}, "ground_state": {"method": "r²SCAN+rVV10", "program": "dft", "energy_above_hull_meV_per_atom": 21, "magnetic_order": "none"}, "notes_on_the_results": {"notes": ["The conductivity isn't settled, since at 600 K the calculated widths of its phonons are on average 75.3% of their frequencies, counting none as over 100%, and we trust this perturbation theory only up to 8%. Without four-phonon scattering, whose calculated rates are unsure once they are so high, the mean width would be 9.4%. The fitted force constants give no imaginary phonon.", "Much of the heat would pass by tunnelling between modes, which this method overestimates in a crystal of weakly bound layers, chains or molecules. The solution itself came to 4.74 W/(m K), as a mean over directions. That and the figures below may be far off, and count as no values. In our tests, crystals that were too anharmonic mostly came out at 0.4 to 0.9 times their measured conductivities, but CuI at 4 times. The force constants were fitted to the forces in 70 randomly displaced supercells, with Born charges found by perturbation theory with r²SCAN.", "By direction, the solution came to 4.41 W/(m K) along a, 3.96 along b and 5.48 along c, and its principal values are 3.96, 4.40 and 5.85. The lowest lies along b. The lowest isn't settled, since much of it is tunnelling between modes, which this method overestimates across weakly bound layers or chains. The middle principal value, 4.40, may be too high, since 99% of it is tunnelling between modes, which this method overestimates across weakly bound chains or molecules.", "The heat capacity is 2.43 MJ/(m³ K). In displacements as large as classical thermal motion's, the cubic forces are 26% of the harmonic ones. The strongest bonds set that figure, which says little of a loosely held atom. Over all the modes, most of which carry little heat, the phonons' widths are on average 75.3% of their frequencies, and would be 9.4% without four-phonon scattering. Four-phonon collisions make 69% of the scattering of those that carry the heat.", "Half of the heat is carried by phonons below 30 cm⁻¹, and nine tenths below 82, in a spectrum that reaches 3432 and whose widest gap runs from 1658 to 3277. Half is carried by free paths of over 1.0 nm, in modes that hold 0.55% of the heat capacity. Half is carried by phonons that are faster than 1.6 km/s, and half by those that live longer than 0.55 ps. These medians follow whichever modes still carry the heat, so more scattering can raise them.", "By frequency, 30% of the heat is carried below 20 cm⁻¹, and from there, in steps of 10 cm⁻¹, the shares are 19, 18, 6, 8, 5, 4, 4 and 2%, with 5% above 100. By branch, counted from the lowest at each wavevector, the first 6 carry 33, 14, 24, 4, 4 and 4%, and the other 54 together 16%.", "These are the 8 modes with the largest shares of the heat on this mesh of 378 wavevectors, each with its number of equivalent wavevectors, its frequency, speed and lifetime, and their joint share: branch 3 at q = (0, 1/3, 0), ×2, 26 cm⁻¹, 2.9 km/s, 1.8 ps, 5.4%; branch 1 at q = (1/7, 0, −1/9), ×2, 11 cm⁻¹, 1.9 km/s, 4.1 ps, 4.0%; branch 3 at q = (1/7, 0, 0), ×2, 18 cm⁻¹, 3.4 km/s, 1.2 ps, 3.7%; branch 3 at q = (0, 1/3, 1/9), ×4, 32 cm⁻¹, 2.6 km/s, 1.00 ps, 3.7%; branch 1 at q = (1/7, 1/3, −1/9), ×4, 16 cm⁻¹, 1.7 km/s, 2.2 ps, 3.5%; branch 3 at q = (1/7, 1/3, 0), ×4, 32 cm⁻¹, 2.4 km/s, 1.1 ps, 3.4%; branch 1 at q = (1/7, 0, 0), ×2, 11 cm⁻¹, 1.6 km/s, 4.9 ps, 3.3%; branch 1 at q = (0, 1/3, 0), ×2, 11 cm⁻¹, 1.1 km/s, 4.2 ps, 2.0%. The modes nearest Γ also stand for the longer waves that the mesh misses, so their shares, and those of the lowest frequencies, depend on the mesh. The four-phonon rates are sampled at random, so the lifetime and share of a mode that is scattered mostly that way can be far off.", "It would be 6% higher without four-phonon scattering, the same with one isotope of each element, and the same by relaxation times. Tunnelling between modes gives 99% of it, or 4.7 W/(m K), which is left out of the shares of the heat above. In grains of 100 nm, whose walls scatter every phonon, it is 4.74 W/(m K), or 100% as much. That includes 4.7 W/(m K) of tunnelling, which was calculated again with the walls' scattering added to the modes' widths. Of the heat in those grains, tunnelling aside, half is carried below 30 cm⁻¹ and nine tenths below 82, and the lowest three branches carry 71%. Tunnelling isn't calculated again for the mean values without four-phonon scattering and with one isotope of each element, but is held at 4.7 W/(m K).", "By the fitted force constants, the lowest optical mode at Γ is 53 cm⁻¹, with 72% of its kinetic energy on Br and 21% on N; and the lowest mode of the waves that double the cell, at the zone-boundary point q = (1, 0, 0) ≡ (0, 1, 0), is 22 cm⁻¹, with 40% of its kinetic energy on Br, 40% on Cu and 16% on N. Under 40 cm⁻¹ the fit can be off by tens of cm⁻¹, and can hide a weak instability. A mode can be low because its atoms are heavy, so these shares needn't show which atom is held most loosely.", "At 600 K its phonons are strongly damped. Heat then also shifts their frequencies, which is left out, and can change the value by a third or more. The widths and the four-phonon share may be too high, and the conductivity too low, since the crystal has stiff bonds, with phonons up to 3432 cm⁻¹, and where such bonds swing, as in a molecular ion, this method can overstate four-phonon scattering. Hydrogen's zero-point motion is large, and its effect on the force constants is left out. In our test, r²SCAN gave LiH 1.5 times its measured conductivity, and NaH 3 times a pressed pellet's.", "In its harmonic spectrum, by frozen waves, a mode at Γ or on the zone's boundary is too soft, beside the calculation's noise, to be sure of its frequency or that it's real."]}, "run_times": {"this_property": ["Drawing of randomly displaced supercells: 2 s on 4 vCPUs (Intel Xeon).", "r²SCAN+rVV10 single point, 70 runs: from 5 s (80 atoms, 4 k-points) to 15 s (100 atoms, 6 k-points) on 16 vCPUs (AMD EPYC), summing to 9.8 min.", "r²SCAN+rVV10 single point, 4 runs (60 atoms, 4 k-points): 10 to 11 s each on 4 vCPUs (AMD EPYC), summing to 42 s.", "r²SCAN DFPT permittivity and Born charges with their ground state (20 atoms, 80 k-points, further k-points of its own for the field's response): 22 s on 16 vCPUs (AMD EPYC).", "phono3py and FourPhonon, phonon Boltzmann transport with three-phonon scattering and randomly sampled four-phonon processes, after a fit of force constants to given forces (20 atoms, 378 three-phonon q-points): 5.8 min on 16 vCPUs (Intel Xeon).", "Together these used 4.3 vCPU-hours."]}}